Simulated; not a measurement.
{"formula": "CuSb2S4", "space_group": "Fd-3m", "property": "Bader charges", "method": {"name": "r²SCAN, with Bader's analysis of the density", "program": "our DFT code", "known_error": "In our tests on over 100 crystals, our DFT code's and VASP's mean charges of an element differed by 0.01 e in the median, and by about 0.3 e at most, in perchlorates, where our DFT code's match a calculation with all the electrons."}, "notes": ["A Bader charge is not an oxidation state: in a salt it's usually smaller, and in an alloy it also counts how the atoms share the space.", "Our own script averages the atoms' charges, and gives any maximum of the density on a bond between two like atoms of a non-metal or metalloid to those atoms.", "Electrons between the atoms, as in an electride, count as an atom's unless the density has a maximum there.", "The values leave out spin–orbit coupling."], "structure": {"origin_choice": 2, "cell": {"a": 10.76}, "sites": [["Cu", "8a", 0.125, 0.125, 0.125], ["Sb", "16d", 0.5, 0.5, 0.5], ["S", "32e", 0.2474, 0.2474, 0.2474]], "relaxed_in": "r²SCAN", "starting_structure": "a calculated one from the Alexandria database"}, "values": {"mean_charges_e": {"Cu": 0.64, "Sb": 1.31, "S": -0.82}, "mean_basin_volumes_Å3": {"Cu": 14.0, "Sb": 19.1, "S": 25.9}}, "ground_state": {"method": "r²SCAN", "program": "our DFT code", "energy_above_hull_meV_per_atom": 78, "magnetic_order": "none"}, "run_times": {"this_property": ["Our DFT code, r²SCAN single point with Bader charges (14 atoms, 7×7×7 k-mesh): 22 s on 4 vCPUs (AMD EPYC)."]}}